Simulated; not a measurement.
{"formula": "PdIn2", "space_group": "I4/mcm", "property": "electric field gradients and quadrupole couplings", "method": {"name": "r²SCAN", "program": "our DFT code", "known_error": "In our tests on 74 crystals, 83 quadrupole couplings of various elements lay typically 10% from the measured ones, and within 25% four times in five, though small ones can be far off."}, "notes": ["The gradients are for atoms at rest. Vzz is the tensor's principal value of largest size. A coupling is the size of eQVzz/h, for the isotope's tabulated quadrupole moment Q (Stone, IAEA, INDC(NDS)-0833, 2021).", "Spin–orbit coupling is left out, which can move the gradients at and beside In. In our tests it moved some heavy elements' by next to nothing, and Bi's in Bi₂Se₃ by over half.", "The gradient at Pd is what is left of large parts that cancel. In our repeats of gradients over 0.3 × 10²¹ V/m² that passed our other checks, our DFT code's and VASP's sizes differed by over a quarter at 3 of 36 sites of Pd and 12 of 55 of Pt."], "caution": "Some of these results are doubtful; see the notes after them.", "structure": {"cell": {"a": 6.568, "c": 5.702}, "sites": [["Pd", "4a", 0, 0, 0.25], ["In", "8h", 0.167, 0.667, 0]], "relaxed_in": "r²SCAN", "starting_structure": "a calculated one from the Alexandria database"}, "values": {"sites": {"Pd": {"Vzz_1e21_V_per_m2": -5.45, "asymmetry": 0.0, "isotope": "105Pd", "quadrupole_coupling_size_MHz": 87.0, "highest_NQR_line_MHz": 26.1}, "In": {"Vzz_1e21_V_per_m2": -11.6, "asymmetry": 0.49, "Vzz_axis": "at right angles to c", "isotope": "115In", "quadrupole_coupling_size_MHz": 217, "highest_NQR_line_MHz": 35.4}}}, "ground_state": {"method": "r²SCAN", "program": "our DFT code", "energy_above_hull_meV_per_atom": 54, "magnetic_order": "none"}, "notes_on_the_results": {"notes": ["By Löwdin's projections, In's p orbital along the axis of Vzz holds 0.73 electrons, and the two across it 0.58 each on average. These counts move charge from anions to cations, so they compare only between sites with like neighbours, and to about 0.03 electron. In our tests an imbalance of under 0.2 electron followed the gradient poorly.", "At Pd, a coarser mesh of k-points may change the gradient by up to a quarter, or by 0.04 × 10²¹ V/m² where it is small.", "The remaining notes are on the crystal's structure and ground state.", "The crystal's relaxation began in space group Fmmm with 6 atoms in the primitive cell, and ended within 0.03 Å of the higher symmetry of space group I4/mcm.", "Another structure of this formula, one built by analogy with a form of PtIn₂, in space group Fm-3m, lies 44 meV per atom below the crystal."]}, "run_times": {"this_property": ["Our DFT code, r²SCAN single point with electric field gradients (6 atoms, 15×15×15 k-mesh): 8 s on 16 vCPUs (AMD EPYC).", "Our DFT code, r²SCAN single point with electric field gradients (6 atoms, 1,536 k-points): 19 s on 4 vCPUs (Intel Xeon).", "Our DFT code, r²SCAN single point (6 atoms, 9×9×9 k-mesh): 9 s on 4 vCPUs (AMD EPYC).", "Together these used 4.0 vCPU-minutes."]}}